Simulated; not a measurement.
{"formula": "Zr2I3Cl3", "space_group": "P-62m", "property": "band gap", "method": {"name": "HSE06, without phonons or spin–orbit coupling, but for the values that name the coupling", "program": "dft", "known_error": "In our tests on 27 semiconductors to which it gave under 1 eV, HSE06 missed the measured gap by 0.2 eV on average."}, "notes": ["HSE06's band edges were sought on its k-mesh, at points where the ground state's bands lie at or near their edges, and where its own levels pointed to a narrower gap. So a place that symmetry doesn't fix is usually taken from those bands, and is only rough.", "The change that spin–orbit coupling makes to the gap is from HSE06 made self-consistent with it.", "Coordinates of k are in the reciprocal axes of the conventional cell."], "structure": {"cell": {"a": 7.169, "c": 6.272}, "sites": [["Zr", "2e", 0, 0, 0.2445], ["I", "3f", 0.3398, 0, 0], ["Cl", "3g", 0.7186, 0, 0.5]], "relaxed_in": "r²SCAN+rVV10", "starting_structure": "a calculated one from the Open Quantum Materials Database"}, "values": {"band_gap_eV": 0.88, "gap_type": "indirect", "valence_top_at": "near k = (0.29, 0, 0.5)", "conduction_bottom_at": "M", "least_direct_gap_eV": 0.92, "least_direct_gap_at": "A", "band_gap_with_spin_orbit_eV": 0.87, "least_direct_gap_with_spin_orbit_eV": 0.92}, "ground_state": {"method": "r²SCAN+rVV10", "program": "dft", "energy_above_hull_meV_per_atom": 22, "band_gap_eV": 0.33, "band_gap_with_spin_orbit_eV": 0.31, "magnetic_order": "none"}, "notes_on_the_results": {"notes": ["The coupling changes the ground state's gap by at most a third, and on average narrows its direct gaps by under a third of the least one, so the bands are taken not to be inverted by it."]}, "run_times": {"this_property": ["HSE06 single point with band energies, 2 runs (8 atoms): 30 s (36 k-points, bands at 3 k-points) and 42 s (80 k-points, bands at 5 k-points) on 16 vCPUs (Intel Xeon).", "HSE06+SOC single point with band energies (8 atoms, 36 k-points, bands at 4 k-points): 3.0 min on 16 vCPUs (Intel Xeon).", "Together these used 67 vCPU-minutes."]}}